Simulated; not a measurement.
{"formula": "SrGa2TiO6", "space_group": "C2/c", "property": "Bader charges", "method": {"name": "r²SCAN, with Bader's analysis of the density", "program": "our DFT code", "known_error": "In our tests on over 100 crystals, our DFT code's and VASP's mean charges of an element differed by 0.01 e in the median, and by about 0.3 e at most, in perchlorates, where our DFT code's match a calculation with all the electrons."}, "notes": ["Sites are numbered by element in the order of the structure's list, and are given only where an element's atoms differ by 0.05 e or more.", "A Bader charge is not an oxidation state: in a salt it's usually smaller, and in an alloy it also counts how the atoms share the space.", "Our own script averages the atoms' charges, and gives any maximum of the density on a bond between two like atoms of a non-metal or metalloid to those atoms.", "The remaining notes are on the crystal's structure and ground state.", "In a wide-gap oxide of Ti, V, Nb, Ta, Mo or W, the gap in r²SCAN is typically 0 to 15% below the measured edge of absorption, by our tests."], "structure": {"cell": {"a": 8.935, "b": 11.203, "c": 6.217, "beta": 115.97}, "sites": [["Sr", "4e", 0, 0.1083, 0.25], ["Ga", "8f", 0.1291, 0.4249, 0.1645], ["Ti", "4e", 0, 0.8032, 0.25], ["O", "8f", 0.0945, 0.2684, 0.0414], ["O", "8f", 0.1224, 0.4471, 0.4636], ["O", "8f", 0.1312, 0.0876, 0.697]], "relaxed_in": "r²SCAN", "starting_structure": "a calculated one from the Alexandria database"}, "values": {"mean_charges_e": {"Sr": 1.66, "Ga": 1.98, "Ti": 2.23, "O": -1.31}, "charges_of_unlike_sites_e": {"O1": -1.28, "O2": -1.35, "O3": -1.29}, "mean_basin_volumes_Å3": {"Sr": 17.6, "Ga": 8.1, "Ti": 8.6, "O": 16.2}}, "ground_state": {"method": "r²SCAN", "program": "our DFT code", "energy_above_hull_meV_per_atom": 105, "magnetic_order": "none"}, "run_times": {"this_property": ["Our DFT code, r²SCAN single point with Bader charges (20 atoms, 150 k-points): 11 s on 16 vCPUs (AMD EPYC)."]}}